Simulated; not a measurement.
{"formula": "(NH4)2Cd3(SO4)3(OH)2·2H2O", "space_group": "Cmc2_1", "property": "point defect", "of": {"defect": "N vacancy"}, "method": {"name": "r²SCAN+rVV10 supercell at one k-point, searched from several starting structures in PBEsol, corrected for its size, and set against HSE06's band edges", "program": "VASP 6.6.1, with our DFT code for the band edges and the permittivity, and pydefect 0.10.1 for the correction", "known_error": "Seven anion vacancies' levels were 0.6 eV from measured ones on average; formation energies were 0.5 eV off for Schottky and Frenkel pairs, nearly all in halides, and a like calculation of neutral oxygen vacancies was 0.8 eV off."}, "notes": ["Only the nearest neighbours are listed, so longer bonds may be left out.", "The remaining notes are on the crystal's structure and ground state.", "The gap in r²SCAN+rVV10 is typically 20 to 30% too narrow, by our tests."], "caution": "Some of these results are doubtful; see the notes after them.", "structure": {"cell": {"a": 18.708, "b": 7.858, "c": 9.939}, "sites": [["N", "8b", 0.1977, 0.0368, 0.0019], ["H", "4a", 0, 0.1804, 0.482], ["H", "4a", 0, 0.4725, 0.2309], ["H", "8b", 0.0942, 0.1707, 0.28], ["H", "8b", 0.1583, 0.0345, 0.4567], ["H", "8b", 0.1732, 0.2429, 0.2837], ["H", "8b", 0.1811, 0.1591, 1.0172], ["H", "8b", 0.2142, 0.0195, 0.5899], ["H", "8b", 0.2407, 0.0341, 0.9376], ["Cd", "4a", 0, 0.1889, 0.744], ["Cd", "8b", 0.089, 0.4535, 0.4508], ["S", "4a", 0, 0.1919, 0.0744], ["S", "8b", 0.1779, 0.2932, 0.7365], ["O", "4a", 0, 0.0684, 0.9619], ["O", "4a", 0, 0.0999, 0.2061], ["O", "4a", 0, 0.2866, 0.532], ["O", "4a", 0, 0.46, 0.8122], ["O", "8b", 0.065, 0.2988, 0.0704], ["O", "8b", 0.1222, 0.1594, 0.7446], ["O", "8b", 0.131, 0.2153, 0.3397], ["O", "8b", 0.1625, 0.4147, 0.6274], ["O", "8b", 0.1819, 0.3868, 0.8673], ["O", "8b", 0.2473, 0.2081, 0.7117]], "relaxed_in": "r²SCAN+rVV10", "starting_structure": "a calculated one from the Materials Project"}, "values": {"stable_charges": null, "transition_levels": null, "formation_energy_with_fermi_level_at_valence_band_top_eV": null, "formation_energy_with_fermi_level_in_mid_gap_eV": null}, "ground_state": {"method": "r²SCAN+rVV10", "program": "our DFT code", "energy_above_hull_meV_per_atom": 1, "magnetic_order": "none"}, "notes_on_the_results": {"notes": ["By its imaginary polar vibration the perfect crystal would distort at 0 K, and these numbers are for the undistorted form.", "Charges from +3 to +1 were calculated, in a supercell of 152 atoms whose images lie 10.1 Å apart. There, at one mean-value k-point, away from Γ, VASP relaxed six defect structures with PBEsol, and then, with r²SCAN+rVV10, the best at each charge that the defect held. A relaxation stops, often at its first step in the second functional, once it is predicted to gain under 4 meV more in the first or 8 meV in the second, and that gain is counted. One that runs out of steps may have up to 50 meV left. The size correction (after Kumagai and Oba) uses a static permittivity taken as 7 to 41 by axis. In our DFT code's perturbation theory with r²SCAN a polar vibration is imaginary, at 62i cm⁻¹, so the crystal has no static permittivity of its own, and that vibration is taken as real and very soft.", "The band edges are HSE06's, by our DFT code, 5.4 eV apart. Aligned by the mean electrostatic potential, HSE06's valence-band top lies 0.79 eV below r²SCAN+rVV10's, and its conduction-band bottom 0.51 eV above r²SCAN+rVV10's, whose gap is 4.13 eV with the supercell's settings. Unless it is said below, a deep level stays put while those edges move, so its depth changes by that edge's shift.", "The defect's levels aren't settled, since at a charge of +2 and +1 a run didn't finish or didn't settle.", "The study goes on without counting those runs of the defect, so none of the numbers below is settled. That leaves no calculated state at a charge of +2, though one there may be stable. It may lie far lower, so any formation energy below may be far too high, and any charge beyond those that were calculated is a guess. Started from the distortion around one of the defect's states, the perfect supercell falls by 0.40 eV in PBEsol, and each state's energy may hold a gain of that kind. As the Fermi level rises through the gap, the defect's charge goes from +1 to 0. (+1/0) lies 4.49 eV above the valence-band top and 0.94 eV below the conduction-band bottom: its electron traps itself on a single Cd (one with 6 O neighbours). That comes from the closed shell's own orbital, counted from the band edge, which avoids the self-interaction that spreads such a carrier. This level moves with that edge, so HSE06's shift is no part of its depth.", "At a charge of +1, one H atom nearby moves 1.6 Å away from the site, and then has 1 O at 1.04 Å, while 4 other H atoms move 0.8 to 1.4 Å. At a charge of 0 the defect has the trapped electron. 56% of its orbital is on one Cd, with 16% in all on two O nearby. The Cd's 6 bonds to O, of 2.24 to 2.49 Å, lengthen by between 0.12 and 0.45 Å. The Cd moves 0.30 Å relative to those neighbours.", "Formation energy, not settled: 2.36 eV with the Fermi level in mid-gap (−0.35 eV at the valence-band top and 4.13 eV at the conduction-band bottom), with a chemical potential, counted from the element at 0 K, of −0.15 eV for N, in equilibrium with solid H₂O from the Materials Project, solid CdSO₄·H₂O from the Materials Project, solid Cd₂(SO₄)(OH)₂ from the Materials Project, solid (NH₄)₂SO₄ from the Materials Project and solid CdS from the Materials Project. By these energies the crystal can't form from H₂, N₂ and O₂ at 1000 K and 1 bar (−0.71 eV for H, −1.03 eV for N and −1.10 eV for O), so, of the growths that its competing phases allow, the one that needs the least of those gases is taken, whether or not it is the best. Where the energy is below zero, the defect would form until it had moved the Fermi level. These energies put the crystal 1 meV per atom above its competing phases of other formulas, which is within the functional's error, so it is taken as level with them, which narrows the chemical potentials' range or fixes them.", "At a charge of 0 the defect can capture a hole from the valence-band top, which frees 4.49 eV. Its luminescence isn't settled, since its levels aren't, so these numbers are only for information. The atoms then move, by 5.8 amu^½ Å in mass-weighted distance, and give 1.68 eV to phonons, so the emission peaks at 2.80 eV. Of that relaxation, 0.48 eV is the correction for the cell's size, mostly for the ions' polarisation beyond it. The motion and its forces are only those within the cell. By the forces that set off that motion, the phonons' mean energy is 63 meV, and so the Huang–Rhys factor is 27. That makes the band 0.77 eV wide at half its height in the cold, and 0.84 eV at 300 K. The two states' parabolas cross 1.2 eV up, which is the classical barrier to capture without light. Any error in HSE06's gap passes into these energies.", "At a charge of +2 and +1 at least one starting structure didn't settle, or rearranged the whole cell, and is left out. No run was made at a negative charge, since the search stops where PBEsol shows no level of the defect's own for more electrons, so such a state isn't ruled out."]}, "run_times": {"this_property": ["Our DFT code, r²SCAN single point, 2 runs (76 atoms): 18 s (3×3×3 k-mesh) and 27 s (48 k-points) on 16 vCPUs (AMD EPYC).", "Our DFT code, r²SCAN single point with band energies, 4 runs (76 atoms): from 20 s (3×3×3 k-mesh, bands at 8 k-points) to 39 s (3×3×3 k-mesh, bands at 34 k-points) on 16 vCPUs, summing to 2.0 min.", "Our DFT code, HSE06 single point with band energies (76 atoms, 6 k-points, bands at 3 k-points): 6.3 min on 16 vCPUs (Intel Xeon).", "Our DFT code, r²SCAN DFPT Γ-point phonons, permittivity and Born charges with their ground state (76 atoms, 3×3×3 k-mesh, further k-points of its own for the field's response): 12 min on 16 vCPUs (Intel Xeon).", "pydefect, finite-size charge corrections, 17 runs: 2 to 5 s each on 4 vCPUs, summing to 60 s.", "Its runs, timed or not, include those on the perfect crystal, and any on an element, but not those behind its hull of competing phases."]}}